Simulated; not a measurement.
{"formula": "MgCdTeSe", "space_group": "R3m", "property": "surface energy and band edges", "of": {"face": "(0 1 -1 5)", "terminations": ["Se, with Mg at 0.51 Å beneath it as cut", "Cd, with Te at 0.22 Å beneath it as cut"]}, "method": {"name": "r²SCAN+rVV10 on a slab", "program": "dft"}, "notes": ["The cut breaks 2.4 Cd–Te (2.78 Å), 2.4 Mg–Se (2.63 Å) and 2.4 Mg–Te (2.80 Å) bonds per nm², for the two new faces together.", "The slab's two sides differ, so its energy and stress are their means, and any pair of numbers is in the order of the terminations.", "The slab is bare and stoichiometric. A learned potential (PET-OMat) chose its cut.", "The values leave out spin–orbit coupling.", "The remaining notes are on the crystal's structure and ground state.", "The gap in r²SCAN+rVV10 is typically 20 to 30% too narrow, by our tests.", "With spin–orbit coupling a gap in r²SCAN+rVV10 is usually too narrow, so it needn't be nearer the real one than the gap without."], "caution": "Some of these results are doubtful; see the notes after them.", "values": {"mean_surface_energy_J_per_m2": null, "ionisation_energy_eV": null, "electron_affinity_eV": null}, "structure": {"cell": {"a": 4.409, "c": 21.656}, "sites": [["Mg", "3a", 0, 0, 0], ["Cd", "3a", 0, 0, 0.4864], ["Te", "3a", 0, 0, 0.8709], ["Se", "3a", 0, 0, 0.364]], "relaxed_in": "r²SCAN+rVV10", "starting_structure": "a calculated one from the Alexandria database", "slab": {"atoms": 28, "thickness_A": 20.0, "surface_cell": {"a": 4.41, "b": 9.87, "gamma": 77.1}}}, "ground_state": {"method": "r²SCAN+rVV10", "program": "dft", "energy_above_hull_meV_per_atom": 72, "magnetic_order": "none"}, "notes_on_the_results": {"notes": ["As cut, the slab seems to have an electric field inside, from a polar cut or from charge that passes between its sides, and it wasn't relaxed. Another termination of this face needn't have one. Such a field tilts a slab's levels, and makes its energy depend on its thickness. So its figures are unreliable, and none is given as a value."], "on_the_method": {"known_error": "None applies, since it gives no value."}}, "run_times": {"this_property": ["The learned potential PET-OMat, first guess at the structure, which DFT may not use (4 atoms): 12 s on 4 vCPUs (AMD EPYC).", "The learned potential PET-OMat, screening and relaxations of candidate slabs, 5 runs (at most 128 atoms): from 51 s (1 face) to 2.8 min (12 faces) on 16 vCPUs, summing to 6.8 min.", "r²SCAN+rVV10 relaxation in a fixed cell (28 atoms, 9 k-points, cell with vacuum, 4 steps): 81 s on 4 vCPUs (Intel Xeon 6975P-C).", "r²SCAN+rVV10 single point, 3 runs: from 7 s (4 atoms, 110 k-points) to 49 s (28 atoms, 9 k-points, cell with vacuum) on 4 vCPUs, summing to 73 s.", "r²SCAN+rVV10 relaxation in a fixed cell, 3 runs (cell with vacuum): from 24 s (20 atoms, 8 k-points, 5 steps) to 44 s (28 atoms, 8 k-points, 6 steps) on 16 vCPUs (AMD EPYC), summing to 1.9 min.", "r²SCAN+rVV10 single point, 13 runs (cell with vacuum): from 15 s (20 atoms, 15 k-points) to 3.1 min (40 atoms, 64 k-points) on 16 vCPUs (AMD EPYC), summing to 14 min.", "r²SCAN+rVV10 single point, 7 runs: from 11 s (4 atoms, 120 k-points) to 2.1 min (4 atoms, 1,984 k-points) on 4 vCPUs (AMD EPYC), summing to 5.9 min.", "r²SCAN+rVV10 single point with band energies, 2 runs (cell with vacuum): 59 s (28 atoms, 15 k-points, bands at 26 k-points) and 76 s (40 atoms, 9 k-points, bands at 20 k-points) on 16 vCPUs (AMD EPYC).", "r²SCAN+rVV10 single point with band energies, 2 runs (4 atoms, bands at 1 k-point): 7 s (64 k-points) and 8 s (108 k-points) on 4 vCPUs (AMD EPYC).", "HSE06 single point, 3 runs: from 9 s (4 atoms, 108 k-points) to 53 s (28 atoms, 4 k-points, cell with vacuum) on 16 vCPUs (AMD EPYC), summing to 1.9 min.", "Together these used 7.8 vCPU-hours.", "These runs were for 7 cuts of its faces together."]}}